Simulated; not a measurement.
{"formula": "TaNb2Ir", "space_group": "Ama2", "property": "Mössbauer parameters", "of": {"nucleus": "193Ir"}, "method": {"name": "r²SCAN", "program": "dft", "known_error": "These runs use's own PAW data, which differ from the ground state's."}, "notes": ["Spin–orbit coupling is left out, which can move the gradients at and beside Ta and Ir. In our tests it moved some heavy elements' by next to nothing, and Bi's in Bi₂Se₃ by over half."], "values": {"sites": {"Ir": {"isomer_shift_mm_per_s": 1.56, "quadrupole_splitting_mm_per_s": 0.34, "Vzz_1e21_V_per_m2": 2.07, "asymmetry": 0.61, "Vzz_axis": "at 27° to its shortest bond (to Nb)"}}}, "structure": {"cell": {"a": 5.129, "b": 7.292, "c": 7.291}, "sites": [["Ta", "4b", 0.25, 0.1246, 0], ["Nb", "4a", 0, 0, 0.3747], ["Nb", "4b", 0.25, 0.375, 0.2503], ["Ir", "4b", 0.25, 0.252, 0.625]], "relaxed_in": "r²SCAN", "starting_structure": "a calculated one from the Open Quantum Materials Database"}, "ground_state": {"method": "r²SCAN", "program": "dft", "energy_above_hull_meV_per_atom": 0, "magnetic_order": "none"}, "notes_on_the_results": {"notes": ["The parameters are for atoms at rest. Velocities are for the γ ray of 73 keV. The splitting has the sign of eQVzz, for the ground level's tabulated quadrupole moment Q of +751 mb (Stone, IAEA, INDC(NDS)-0833, 2021).", "By Löwdin's projections in the DFT code, Ir's d orbitals hold 7.79 electrons, and dxy + dx²−y² − (dxz + dyz)/2 − dz² is 0.00, with z along the axis of Vzz. These counts move charge from anions to cations, so they compare only between sites with like neighbours, and to about 0.03 electron. A positive imbalance makes Vzz more positive, but uneven p orbitals, which aren't counted, often outweigh it.", "The isomer shift is against Ir metal, from the density at the nucleus by a straight line that is fitted to the measured shifts of 7 sites. So few sites make the known error itself unsure, and five of them are complex ions, which we calculated in salts of our own choice."]}, "run_times": {"this_property": ["r²SCAN single point with electric field gradients (8 atoms, 2,816 k-points): 7.1 min on 4 vCPUs (Intel Xeon).", "r²SCAN single point with electric field gradients on a coarser k-mesh as a check (8 atoms, 1,372 k-points): 2.0 min on 4 vCPUs (Intel Xeon).", "r²SCAN single point (8 atoms, 640 k-points): 75 s on 4 vCPUs (Intel Xeon).", "Together these used 42 vCPU-minutes."]}}